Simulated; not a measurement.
{"formula": "LaP5O14", "space_group": "P2_1/c", "property": "pair of antisites", "of": {"defect": "O and P on each other's sites", "charge": 0}, "method": {"name": "r²SCAN supercell, relaxed in a fixed cell", "program": "dft", "known_error": "It wasn't checked against measurement; in our tests larger cells changed it by up to 0.52 eV, and may change it by more where the two atoms aren't neighbours or leave their sites."}, "notes": ["Only the neutral defect was calculated, though in a crystal with a gap a charged one may cost less.", "An element's sites are numbered in the order in which the structure lists them.", "The remaining notes are on the crystal's structure and ground state.", "The gap in r²SCAN is typically 20 to 30% too narrow, by our tests."], "caution": "Some of these results are doubtful; see the notes after them.", "structure": {"cell": {"a": 8.828, "b": 9.157, "c": 13.162, "beta": 90.67}, "sites": [["La", "4e", 0.2233, 0.1896, 0.0016], ["P", "4e", 0.0102, 0.5081, 0.7071], ["P", "4e", 0.1874, 0.7485, 0.4996], ["P", "4e", 0.2528, 0.5481, 0.1639], ["P", "4e", 0.2767, 0.5521, 0.8376], ["P", "4e", 0.4919, 0.0025, 0.8226], ["O", "4e", 0.0351, 0.6844, 0.992], ["O", "4e", 0.0824, 0.1187, 0.8466], ["O", "4e", 0.0866, 0.1125, 0.1539], ["O", "4e", 0.0882, 0.5665, 0.2043], ["O", "4e", 0.1328, 0.5989, 0.7741], ["O", "4e", 0.211, 0.589, 0.498], ["O", "4e", 0.27, 0.0935, 0.3831], ["O", "4e", 0.2747, 0.6915, 0.1007], ["O", "4e", 0.2824, 0.0877, 0.6087], ["O", "4e", 0.2971, 0.682, 0.9139], ["O", "4e", 0.3605, 0.5793, 0.2563], ["O", "4e", 0.4144, 0.582, 0.767], ["O", "4e", 0.4171, 0.1143, 0.1295], ["O", "4e", 0.4236, 0.1207, 0.883]], "relaxed_in": "r²SCAN", "starting_structure": "a calculated one from the Materials Project"}, "values": {"energy_to_exchange_two_nearby_atoms_eV": null}, "ground_state": {"method": "r²SCAN", "program": "dft", "energy_above_hull_meV_per_atom": 0, "magnetic_order": "none"}, "notes_on_the_results": {"notes": ["Those differ slightly, which adds to the error of any difference between the runs, and can by itself fail a check.", "Its energy isn't settled. A pair that lies 0.65 eV above the cheapest fails a check. Of the 28 atoms over 5.1 Å away, it moves 8 by more than the 0.5 Å that is allowed. The largest such move is O's 0.76 Å, so the supercell may be too small for it, or the crystal unstable. In a supercell of 80 atoms that repeats every 8.8 Å, the calculation gave 9.82 eV for the exchange of O7–P1 (3.37 Å). The cell's net moment changed by 2.00 μB. A lone swap's energy in this crystal may be very different, so nothing here counts as a value. A learned potential (PET-OMat) finds the crystal itself ready to distort, which may be its own error, so DFT started from the undistorted crystal. Other minima weren't looked for, and one may be lower. O7–P4 (1.46 Å), O14–P3 (3.59 Å), O9–P3 (1.47 Å), O6–P5 (3.51 Å), O6–P2 (1.48 Å), O13–P5 (1.47 Å), O2–P1 (1.48 Å), O8–P3 (1.57 Å), O6–P1 (3.43 Å), O14–P5 (1.48 Å), O10–P4 (1.57 Å), O1–P2 (1.48 Å), O11–P5 (1.63 Å), O5–P4 (1.57 Å), O4–P1 (1.61 Å), O12–P5 (1.62 Å), O5–P1 (1.62 Å), O12–P4 (1.56 Å), O4–P3 (1.56 Å), O3–P1 (1.48 Å), O11–P3 (1.56 Å), O2–P3 (3.24 Å), O7–P5 (3.56 Å), O6–P5 (3.60 Å), O6–P4 (3.95 Å), O3–P4 (3.29 Å), O9–P4 (3.96 Å), O13–P4 (3.38 Å), O6–P1 (3.37 Å), O14–P2 (3.93 Å), another O6–P5 (3.51 Å), O13–P5 (4.38 Å), O3–P1 (4.02 Å), O2–P1 (4.06 Å) and another O6–P5 (3.60 Å) don't count, since on relaxing one of the two atoms goes back to its own site. But the exchange of O9–P3 (1.47 Å) then leaves another defect, with an atom of P 1.2 Å from the nearest P site. That takes only about 3.2 eV, on the relaxation's k-points and with no further check, so the crystal may disorder more easily than its swap suggests."]}, "run_times": {"this_property": ["The learned potential PET-OMat, relaxations of a supercell with an antisite pair, 2 runs (80 atoms): 9.4 min (48 defect positions) and 16 min (97 defect positions) on 16 vCPUs (AMD EPYC).", "r²SCAN relaxation in a fixed cell, 214 runs (80 atoms, 6 k-points): from 29 s (7 steps) to 4.2 min (61 steps) on 16 vCPUs, summing to 6.4 h.", "r²SCAN single point, 286 runs (80 atoms): from 10 s (6 k-points) to 81 s (18 k-points, spin-polarised) on 16 vCPUs, summing to 2.6 h.", "r²SCAN single point, 50 runs (80 atoms, 6 k-points, spin-polarised): 77 s to 16 min each on 16 vCPUs, summing to 3.5 h.", "r²SCAN relaxation in a fixed cell, unconverged (80 atoms, 6 k-points, 60 steps): 3.0 min on 16 vCPUs (AMD EPYC).", "Together these used 206 vCPU-hours.", "Its runs, timed or not, include those on the perfect crystal."]}}